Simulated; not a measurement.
{"material": "amorphous Al₀.₇Nb₀.₃O₁.₈ on GaN", "family": "amorphous insulators on GaN and silicon carbide", "design": {"channel": "GaN", "host": "Al", "guest": "Nb", "share": 0.3, "nitrogen": 0}, "what": "one periodic stack of amorphous Al₀.₇Nb₀.₃O₁.₈ and GaN(0001), with two interfaces", "formula": "Al28Ga120Nb12H18N120O81", "method": "Quenched from the melt with the learned potential PET-MAD, and partly relaxed in r²SCAN with the channel's inner planes held. The barriers use this stack's line-up, HSE06 edges for the channel, and dielectric-dependent PBE0 edges for the vibrating glass. The channel is two mirrored halves, whose backs are capped with hydrogen and face each other across a gap.", "check_against_measurements": {"summary": "Barriers for holes were compared with 18 photoemission values from three groups, mostly of simple oxides on GaN. A change of insulator within one group's values was 0.63 eV off, against 1.03 eV for predicting no change, but among the metal oxides alone it was hardly better than predicting no change. Barriers for electrons failed the same check (1.6 eV off, no better than no change), and oxynitrides, the interface's own dipole and the other properties are unchecked.", "properties": {"barrier for holes": {"bar": "missed, with an error in a change of 0.63 eV, where 0.5 was allowed and predicting no change gives 1.03", "least_change_taken_as_resolved": "0.65 eV"}}, "failed": {"barrier for electrons": "an error in a change of 1.63 eV, against a bar of 0.50 and 1.60 for predicting no change"}}, "known_limit": "Against 12 measured cases on GaN and SiC, ten of this method's conduction edges were within about 0.8 eV, as often high as low. MgO's was about 3 eV too low, and that of an oxide of Al and Ti 1.5 eV too high. So a change in the barrier for electrons between insulators was no better than predicting none.", "caveats": ["By our own rule, a cell is partly crystallised if its cations' strongest Bragg peak is over half a perfect crystal's. Glassy ones have 0.15 to 0.4 of it, and some lie between.", "The hybrid's gaps of these glasses can miss those of real films by about 2 eV either way. Silica's is 9.9 eV against a measured 8.9 (Afanas'ev and Stesmans, 2000), and MgO's barriers on GaN are 2.3 eV for holes and 0.1 for electrons, against a measured 1.2 and 2.8 (Supardan and colleagues, 2019)."], "against_photoemission": "This very pair wasn't compared. In the check's Al₂O₃ on GaN, the insulator's conduction edge over the channel's valence edge is 0.13 eV above the median of 3 series of measurements (whose values span 0.8 eV), and the barrier for holes is within 0.1 eV of the median of 2 series of measurements (whose values span 0.8 eV). This design may miss by another amount.", "quench_ps": 13.8, "partly_crystallised": false, "strongest_bragg_peak_of_the_cations": 0.292, "barriers_ev": {"electrons": 1.692, "holes": 1.143}, "r2scan_gap_at_one_k_point_ev": 2.0, "largest_force_left_ev_angstrom": 0.078, "structure_from_learned_potential": {"lattice_angstrom": [[9.567, 5.524, 0.0], [-9.567, 5.524, 0.0], [0.0, 0.0, 45.711]], "sites_fractional": [["Ga", 0.0027, 0.4959, 0.6102], ["Ga", 0.1642, 0.8263, 0.6165], ["Ga", 0.0004, 0.0004, 0.615], ["Ga", 0.1679, 0.3306, 0.6143], ["Ga", 0.3397, 0.6689, 0.6144], ["Ga", 0.3329, 0.1604, 0.6113], ["Ga", 0.5017, 0.4941, 0.616], ["Ga", 0.6688, 0.8317, 0.6138], ["Ga", 0.5041, 0.9973, 0.6145], ["Ga", 0.6665, 0.3282, 0.6106], ["Ga", 0.8355, 0.661, 0.616], ["Ga", 0.8341, 0.1616, 0.6094], ["N", 0.1708, 0.6655, 0.5998], ["N", 0.332, 0.9913, 0.6009], ["N", 0.1674, 0.1641, 0.5998], ["N", 0.3367, 0.4982, 0.6017], ["N", 0.5043, 0.8326, 0.5989], ["N", 0.4993, 0.3306, 0.5988], ["N", 0.6677, 0.6615, 0.6018], ["N", 0.8354, 0.9949, 0.5985], ["N", 0.6672, 0.1627, 0.5979], ["N", 0.8342, 0.4957, 0.5989], ["N", 0.0005, 0.8323, 0.6016], ["N", 0.0034, 0.3298, 0.5981], ["Ga", 0.1685, 0.6678, 0.5571], ["Ga", 0.3332, 0.9977, 0.5575], ["Ga", 0.1659, 0.1662, 0.557], ["Ga", 0.334, 0.4999, 0.5579], ["Ga", 0.5008, 0.8336, 0.557], ["Ga", 0.4996, 0.3337, 0.5565], ["Ga", 0.6669, 0.6657, 0.5581], ["Ga", 0.8336, 0.9984, 0.5564], ["Ga", 0.6658, 0.1655, 0.556], ["Ga", 0.8333, 0.5, 0.5565], ["Ga", 0.0002, 0.8334, 0.5582], ["Ga", 0.001, 0.333, 0.556], ["N", 0.0, 0.5, 0.543], ["N", 0.1667, 0.8333, 0.543], ["N", 0.0, 0.0, 0.543], ["N", 0.1667, 0.3333, 0.543], ["N", 0.3333, 0.6667, 0.543], ["N", 0.3333, 0.1667, 0.543], ["N", 0.5, 0.5, 0.543], ["N", 0.6667, 0.8333, 0.543], ["N", 0.5, 0.0, 0.543], ["N", 0.6667, 0.3333, 0.543], ["N", 0.8333, 0.6667, 0.543], ["N", 0.8333, 0.1667, 0.543], ["Ga", 0.0, 0.5, 0.5002], ["Ga", 0.1667, 0.8333, 0.5002], ["Ga", 0.0, 0.0, 0.5002], ["Ga", 0.1667, 0.3333, 0.5002], ["Ga", 0.3333, 0.6667, 0.5002], ["Ga", 0.3333, 0.1667, 0.5002], ["Ga", 0.5, 0.5, 0.5002], ["Ga", 0.6667, 0.8333, 0.5002], ["Ga", 0.5, 0.0, 0.5002], ["Ga", 0.6667, 0.3333, 0.5002], ["Ga", 0.8333, 0.6667, 0.5002], ["Ga", 0.8333, 0.1667, 0.5002], ["N", 0.1667, 0.6667, 0.4862], ["N", 0.3333, 1.0, 0.4862], ["N", 0.1667, 0.1667, 0.4862], ["N", 0.3333, 0.5, 0.4862], ["N", 0.5, 0.8333, 0.4862], ["N", 0.5, 0.3333, 0.4862], ["N", 0.6667, 0.6667, 0.4862], ["N", 0.8333, 1.0, 0.4862], ["N", 0.6667, 0.1667, 0.4862], ["N", 0.8333, 0.5, 0.4862], ["N", 0.0, 0.8333, 0.4862], ["N", 1.0, 0.3333, 0.4862], ["Ga", 0.1667, 0.6667, 0.4434], ["Ga", 0.3333, 1.0, 0.4434], ["Ga", 0.1667, 0.1667, 0.4434], ["Ga", 0.3333, 0.5, 0.4434], ["Ga", 0.5, 0.8333, 0.4434], ["Ga", 0.5, 0.3333, 0.4434], ["Ga", 0.6667, 0.6667, 0.4434], ["Ga", 0.8333, 1.0, 0.4434], ["Ga", 0.6667, 0.1667, 0.4434], ["Ga", 0.8333, 0.5, 0.4434], ["Ga", 0.0, 0.8333, 0.4434], ["Ga", 1.0, 0.3333, 0.4434], ["N", 0.0, 0.5, 0.4293], ["N", 0.1667, 0.8333, 0.4293], ["N", 0.0, 0.0, 0.4293], ["N", 0.1667, 0.3333, 0.4293], ["N", 0.3333, 0.6667, 0.4293], ["N", 0.3333, 0.1667, 0.4293], ["N", 0.5, 0.5, 0.4293], ["N", 0.6667, 0.8333, 0.4293], ["N", 0.5, 0.0, 0.4293], ["N", 0.6667, 0.3333, 0.4293], ["N", 0.8333, 0.6667, 0.4293], ["N", 0.8333, 0.1667, 0.4293], ["Ga", 0.0, 0.5, 0.3865], ["Ga", 0.1667, 0.8333, 0.3865], ["Ga", 0.0, 0.0, 0.3865], ["Ga", 0.1667, 0.3333, 0.3865], ["Ga", 0.3333, 0.6667, 0.3865], ["Ga", 0.3333, 0.1667, 0.3865], ["Ga", 0.5, 0.5, 0.3865], ["Ga", 0.6667, 0.8333, 0.3865], ["Ga", 0.5, 0.0, 0.3865], ["Ga", 0.6667, 0.3333, 0.3865], ["Ga", 0.8333, 0.6667, 0.3865], ["Ga", 0.8333, 0.1667, 0.3865], ["N", 0.1667, 0.6667, 0.3725], ["N", 0.3333, 1.0, 0.3725], ["N", 0.1667, 0.1667, 0.3725], ["N", 0.3333, 0.5, 0.3725], ["N", 0.5, 0.8333, 0.3725], ["N", 0.5, 0.3333, 0.3725], ["N", 0.6667, 0.6667, 0.3725], ["N", 0.8333, 1.0, 0.3725], ["N", 0.6667, 0.1667, 0.3725], ["N", 0.8333, 0.5, 0.3725], ["N", 0.0, 0.8333, 0.3725], ["N", 1.0, 0.3333, 0.3725], ["H", 0.3333, 1.0, 0.3502], ["H", 0.1667, 0.1667, 0.3502], ["H", 0.3333, 0.5, 0.3502], ["H", 0.5, 0.8333, 0.3502], ["H", 0.6667, 0.6667, 0.3502], ["H", 0.6667, 0.1667, 0.3502], ["H", 0.8333, 0.5, 0.3502], ["H", 0.0, 0.8333, 0.3502], ["H", 1.0, 0.3333, 0.3502], ["Ga", 0.0019, 0.5046, 0.0028], ["Ga", 0.1666, 0.8386, 0.0002], ["Ga", 0.0042, 0.0056, 0.0021], ["Ga", 0.17, 0.3379, 0.0005], ["Ga", 0.332, 0.6694, 0.9982], ["Ga", 0.3338, 0.1724, 0.9991], ["Ga", 0.5051, 0.5158, 0.9984], ["Ga", 0.6706, 0.8429, 0.0014], ["Ga", 0.5053, 0.0098, 0.9946], ["Ga", 0.6667, 0.3343, 0.9991], ["Ga", 0.8339, 0.6739, 0.0005], ["Ga", 0.8366, 0.1679, 0.0044], ["N", 0.1674, 0.6734, 0.0143], ["N", 0.3364, 0.006, 0.012], ["N", 0.1697, 0.1724, 0.0146], ["N", 0.3357, 0.5043, 0.0138], ["N", 0.4987, 0.8394, 0.0118], ["N", 0.5025, 0.3425, 0.0114], ["N", 0.6697, 0.6748, 0.0148], ["N", 0.8382, 0.0033, 0.0163], ["N", 0.6672, 0.1693, 0.0145], ["N", 0.8321, 0.5048, 0.0134], ["N", 0.0009, 0.8378, 0.015], ["N", 0.0048, 0.3381, 0.0158], ["Ga", 0.1676, 0.668, 0.0568], ["Ga", 0.3347, 0.0011, 0.0556], ["Ga", 0.1674, 0.1676, 0.0571], ["Ga", 0.3341, 0.501, 0.0563], ["Ga", 0.4992, 0.8346, 0.0554], ["Ga", 0.5005, 0.335, 0.0556], ["Ga", 0.6669, 0.6675, 0.057], ["Ga", 0.8339, 0.9996, 0.0581], ["Ga", 0.6652, 0.1662, 0.0566], ["Ga", 0.8326, 0.5002, 0.0566], ["Ga", 0.0002, 0.8336, 0.0572], ["Ga", 0.0014, 0.3341, 0.0578], ["N", 0.0, 0.5, 0.0708], ["N", 0.1667, 0.8333, 0.0708], ["N", 0.0, 0.0, 0.0708], ["N", 0.1667, 0.3333, 0.0708], ["N", 0.3333, 0.6667, 0.0708], ["N", 0.3333, 0.1667, 0.0708], ["N", 0.5, 0.5, 0.0708], ["N", 0.6667, 0.8333, 0.0708], ["N", 0.5, 0.0, 0.0708], ["N", 0.6667, 0.3333, 0.0708], ["N", 0.8333, 0.6667, 0.0708], ["N", 0.8333, 0.1667, 0.0708], ["Ga", 0.0, 0.5, 0.1136], ["Ga", 0.1667, 0.8333, 0.1136], ["Ga", 0.0, 0.0, 0.1136], ["Ga", 0.1667, 0.3333, 0.1136], ["Ga", 0.3333, 0.6667, 0.1136], ["Ga", 0.3333, 0.1667, 0.1136], ["Ga", 0.5, 0.5, 0.1136], ["Ga", 0.6667, 0.8333, 0.1136], ["Ga", 0.5, 0.0, 0.1136], ["Ga", 0.6667, 0.3333, 0.1136], ["Ga", 0.8333, 0.6667, 0.1136], ["Ga", 0.8333, 0.1667, 0.1136], ["N", 0.1667, 0.6667, 0.1276], ["N", 0.3333, 1.0, 0.1276], ["N", 0.1667, 0.1667, 0.1276], ["N", 0.3333, 0.5, 0.1276], ["N", 0.5, 0.8333, 0.1276], ["N", 0.5, 0.3333, 0.1276], ["N", 0.6667, 0.6667, 0.1276], ["N", 0.8333, 1.0, 0.1276], ["N", 0.6667, 0.1667, 0.1276], ["N", 0.8333, 0.5, 0.1276], ["N", 0.0, 0.8333, 0.1276], ["N", 1.0, 0.3333, 0.1276], ["Ga", 0.1667, 0.6667, 0.1705], ["Ga", 0.3333, 1.0, 0.1705], ["Ga", 0.1667, 0.1667, 0.1705], ["Ga", 0.3333, 0.5, 0.1705], ["Ga", 0.5, 0.8333, 0.1705], ["Ga", 0.5, 0.3333, 0.1705], ["Ga", 0.6667, 0.6667, 0.1705], ["Ga", 0.8333, 1.0, 0.1705], ["Ga", 0.6667, 0.1667, 0.1705], ["Ga", 0.8333, 0.5, 0.1705], ["Ga", 0.0, 0.8333, 0.1705], ["Ga", 1.0, 0.3333, 0.1705], ["N", 0.0, 0.5, 0.1845], ["N", 0.1667, 0.8333, 0.1845], ["N", 0.0, 0.0, 0.1845], ["N", 0.1667, 0.3333, 0.1845], ["N", 0.3333, 0.6667, 0.1845], ["N", 0.3333, 0.1667, 0.1845], ["N", 0.5, 0.5, 0.1845], ["N", 0.6667, 0.8333, 0.1845], ["N", 0.5, 0.0, 0.1845], ["N", 0.6667, 0.3333, 0.1845], ["N", 0.8333, 0.6667, 0.1845], ["N", 0.8333, 0.1667, 0.1845], ["Ga", 0.0, 0.5, 0.2273], ["Ga", 0.1667, 0.8333, 0.2273], ["Ga", 0.0, 0.0, 0.2273], ["Ga", 0.1667, 0.3333, 0.2273], ["Ga", 0.3333, 0.6667, 0.2273], ["Ga", 0.3333, 0.1667, 0.2273], ["Ga", 0.5, 0.5, 0.2273], ["Ga", 0.6667, 0.8333, 0.2273], ["Ga", 0.5, 0.0, 0.2273], ["Ga", 0.6667, 0.3333, 0.2273], ["Ga", 0.8333, 0.6667, 0.2273], ["Ga", 0.8333, 0.1667, 0.2273], ["N", 0.1667, 0.6667, 0.2413], ["N", 0.3333, 1.0, 0.2413], ["N", 0.1667, 0.1667, 0.2413], ["N", 0.3333, 0.5, 0.2413], ["N", 0.5, 0.8333, 0.2413], ["N", 0.5, 0.3333, 0.2413], ["N", 0.6667, 0.6667, 0.2413], ["N", 0.8333, 1.0, 0.2413], ["N", 0.6667, 0.1667, 0.2413], ["N", 0.8333, 0.5, 0.2413], ["N", 0.0, 0.8333, 0.2413], ["N", 1.0, 0.3333, 0.2413], ["H", 0.3333, 1.0, 0.2636], ["H", 0.1667, 0.1667, 0.2636], ["H", 0.3333, 0.5, 0.2636], ["H", 0.5, 0.8333, 0.2636], ["H", 0.6667, 0.6667, 0.2636], ["H", 0.6667, 0.1667, 0.2636], ["H", 0.8333, 0.5, 0.2636], ["H", 0.0, 0.8333, 0.2636], ["H", 1.0, 0.3333, 0.2636], ["O", 0.7118, 0.8927, 0.9621], ["O", 0.0171, 0.4805, 0.651], ["Al", 0.8268, 0.2665, 0.8314], ["O", 0.4524, 0.2619, 0.795], ["O", 0.8781, 0.9644, 0.7076], ["Nb", 0.8736, 0.1367, 0.7324], ["Al", 0.6818, 0.6661, 0.819], ["O", 0.9933, 0.1696, 0.9168], ["O", 0.2703, 0.7664, 0.7626], ["O", 0.3372, 0.5379, 0.8729], ["Al", 0.8698, 0.0363, 0.9434], ["O", 0.3862, 0.7064, 0.6532], ["O", 0.2722, 0.7584, 0.9115], ["O", 0.976, 0.6949, 0.9086], ["Al", 0.9768, 0.318, 0.6693], ["Nb", 0.9857, 0.8306, 0.9359], ["Al", 0.7261, 0.9706, 0.7955], ["Al", 0.6797, 0.1579, 0.6718], ["O", 0.5075, 0.3709, 0.855], ["O", 0.4068, 0.8619, 0.7066], ["O", 0.1323, 0.7778, 0.6561], ["O", 0.2879, 0.6347, 0.9602], ["O", 0.8518, 0.1459, 0.8076], ["O", 0.318, 0.1029, 0.8537], ["O", 0.53, 0.6981, 0.7045], ["O", 0.167, 0.831, 0.8664], ["Al", 0.8252, 0.9971, 0.6728], ["O", 0.8464, 0.6888, 0.8333], ["Nb", 0.6415, 0.7357, 0.933], ["O", 0.7902, 0.2362, 0.7412], ["O", 0.1579, 0.8559, 0.7277], ["O", 0.2187, 0.1459, 0.7035], ["Nb", 0.483, 0.288, 0.6733], ["O", 0.6522, 0.2147, 0.8442], ["Al", 0.5606, 0.4003, 0.771], ["O", 0.5085, 0.4517, 0.6567], ["O", 0.1197, 0.8389, 0.9608], ["O", 0.855, 0.6224, 0.6538], ["O", 0.6884, 0.8555, 0.6537], ["O", 0.7855, 0.2452, 0.9158], ["O", 0.5765, 0.2457, 0.7031], ["Al", 0.7513, 0.3497, 0.7196], ["O", 0.9392, 0.6632, 0.7701], ["Nb", 0.1314, 0.8351, 0.7752], ["Al", 0.5916, 0.1739, 0.9288], ["Al", 0.4071, 0.6703, 0.8454], ["O", 0.1112, 0.404, 0.8045], ["O", 0.2606, 0.0492, 0.7649], ["O", 0.3058, 0.191, 0.9592], ["O", 0.4075, 0.82, 0.8596], ["Nb", 0.2835, 0.1128, 0.8058], ["O", 0.0108, 0.9769, 0.8588], ["O", 0.8326, 0.7089, 0.9601], ["Nb", 0.1869, 0.1954, 0.9319], ["Nb", 0.5145, 0.2027, 0.8683], ["O", 0.0697, 0.9176, 0.8046], ["O", 0.7768, 0.8537, 0.8118], ["O", 0.4806, 0.6776, 0.7662], ["Al", 0.9337, 0.8749, 0.8294], ["O", 0.8382, 0.8778, 0.9198], ["O", 0.088, 0.6921, 0.8102], ["O", 0.8369, 0.1624, 0.65], ["O", 0.5142, 0.0411, 0.9556], ["Al", 0.8717, 0.5841, 0.8065], ["Nb", 0.1112, 0.6532, 0.8924], ["Al", 0.2527, 0.7986, 0.8353], ["Al", 0.8107, 0.592, 0.7428], ["O", 0.1656, 0.1851, 0.8075], ["O", 0.8284, 0.317, 0.6876], ["O", 0.0119, 0.023, 0.9606], ["O", 0.6257, 0.28, 0.6501], ["O", 0.9911, 0.029, 0.6553], ["O", 0.68, 0.5381, 0.7956], ["O", 0.6097, 0.5942, 0.9025], ["Al", 0.412, 0.7668, 0.7833], ["O", 0.7294, 0.6927, 0.7396], ["O", 0.9281, 0.2815, 0.8608], ["O", 0.2991, 0.9351, 0.8086], ["O", 0.5039, 0.0496, 0.8966], ["O", 0.3112, 0.3214, 0.9046], ["O", 0.1303, 0.6188, 0.704], ["Al", 0.8423, 0.8713, 0.74], ["O", 0.7057, 0.4127, 0.7516], ["O", 0.8544, 0.1704, 0.9641], ["O", 0.6989, 0.0303, 0.6947], ["O", 0.1693, 0.3413, 0.9583], ["Al", 0.1658, 0.0206, 0.7309], ["O", 0.3309, 0.1562, 0.6523], ["Al", 0.0875, 0.5306, 0.8183], ["O", 0.1396, 0.3149, 0.6545], ["Al", 0.0406, 0.2344, 0.7962], ["O", 0.0021, 0.2208, 0.6979], ["O", 0.7712, 0.9664, 0.7575], ["O", 0.9924, 0.4667, 0.9627], ["Al", 0.9442, 0.2809, 0.8971], ["O", 0.8897, 0.439, 0.8166], ["Al", 0.1553, 0.9833, 0.8732], ["Nb", 0.5133, 0.8254, 0.6812], ["O", 0.6896, 0.318, 0.9594], ["O", 0.543, 0.6308, 0.8418], ["O", 0.5528, 0.9117, 0.7992], ["Al", 0.1512, 0.4877, 0.9464], ["O", 0.8595, 0.5472, 0.7099], ["O", 0.3067, 0.6757, 0.8155], ["O", 0.5586, 0.2876, 0.9048], ["O", 0.5367, 0.0073, 0.6538], ["Al", 0.1153, 0.1706, 0.6782], ["Al", 0.4427, 0.8694, 0.8968], ["Al", 0.5365, 0.6177, 0.7379], ["O", 0.1441, 0.0161, 0.9117], ["Al", 0.842, 0.3153, 0.9508], ["O", 0.0191, 0.203, 0.758], ["Al", 0.2486, 0.7654, 0.7238], ["Nb", 0.4594, 0.4732, 0.88], ["O", 0.1246, 0.589, 0.856], ["Nb", 0.001, 0.6163, 0.676], ["O", 0.5348, 0.5993, 0.9609], ["O", 0.4844, 0.4433, 0.7428], ["O", 0.0722, 0.4629, 0.9105], ["O", 0.5456, 0.8048, 0.9126], ["O", 0.0091, 0.9229, 0.7514]]}, "structure_after_r2scan": {"lattice_angstrom": [[9.567, 5.524, 0.0], [-9.567, 5.524, 0.0], [0.0, 0.0, 45.711]], "sites_fractional": [["Ga", 0.0016, 0.4955, 0.6104], ["Ga", 0.1617, 0.825, 0.6168], ["Ga", 0.9982, 0.9998, 0.6151], ["Ga", 0.1662, 0.3303, 0.6144], ["Ga", 0.338, 0.6687, 0.6147], ["Ga", 0.331, 0.1602, 0.6117], ["Ga", 0.5006, 0.4938, 0.616], ["Ga", 0.667, 0.8316, 0.6141], ["Ga", 0.5024, 0.9969, 0.6148], ["Ga", 0.6647, 0.3278, 0.6104], ["Ga", 0.8339, 0.6601, 0.616], ["Ga", 0.832, 0.1612, 0.6096], ["N", 0.1695, 0.6653, 0.5999], ["N", 0.3303, 0.9911, 0.6013], ["N", 0.1655, 0.1637, 0.5999], ["N", 0.3354, 0.4979, 0.6018], ["N", 0.5028, 0.8325, 0.5991], ["N", 0.4974, 0.3299, 0.5987], ["N", 0.6665, 0.6614, 0.6019], ["N", 0.8335, 0.9947, 0.5986], ["N", 0.6654, 0.1621, 0.5979], ["N", 0.833, 0.4951, 0.5989], ["N", 0.9988, 0.8318, 0.6017], ["N", 0.0018, 0.3292, 0.5982], ["Ga", 0.1683, 0.6679, 0.5572], ["Ga", 0.3328, 0.9977, 0.5578], ["Ga", 0.1657, 0.1662, 0.5572], ["Ga", 0.334, 0.5, 0.5581], ["Ga", 0.5008, 0.8337, 0.5571], ["Ga", 0.4993, 0.3336, 0.5565], ["Ga", 0.6667, 0.6659, 0.5582], ["Ga", 0.8334, 0.9983, 0.5566], ["Ga", 0.6658, 0.1654, 0.5561], ["Ga", 0.8332, 0.5001, 0.5565], ["Ga", 0.0, 0.8333, 0.5583], ["Ga", 0.0008, 0.3329, 0.5561], ["N", 0.0, 0.5, 0.543], ["N", 0.1667, 0.8333, 0.543], ["N", 0.0, 0.0, 0.543], ["N", 0.1667, 0.3333, 0.543], ["N", 0.3333, 0.6667, 0.543], ["N", 0.3333, 0.1667, 0.543], ["N", 0.5, 0.5, 0.543], ["N", 0.6667, 0.8333, 0.543], ["N", 0.5, 0.0, 0.543], ["N", 0.6667, 0.3333, 0.543], ["N", 0.8333, 0.6667, 0.543], ["N", 0.8333, 0.1667, 0.543], ["Ga", 0.0, 0.5, 0.5002], ["Ga", 0.1667, 0.8333, 0.5002], ["Ga", 0.0, 0.0, 0.5002], ["Ga", 0.1667, 0.3333, 0.5002], ["Ga", 0.3333, 0.6667, 0.5002], ["Ga", 0.3333, 0.1667, 0.5002], ["Ga", 0.5, 0.5, 0.5002], ["Ga", 0.6667, 0.8333, 0.5002], ["Ga", 0.5, 0.0, 0.5002], ["Ga", 0.6667, 0.3333, 0.5002], ["Ga", 0.8333, 0.6667, 0.5002], ["Ga", 0.8333, 0.1667, 0.5002], ["N", 0.1667, 0.6667, 0.4862], ["N", 0.3333, 1.0, 0.4862], ["N", 0.1667, 0.1667, 0.4862], ["N", 0.3333, 0.5, 0.4862], ["N", 0.5, 0.8333, 0.4862], ["N", 0.5, 0.3333, 0.4862], ["N", 0.6667, 0.6667, 0.4862], ["N", 0.8333, 1.0, 0.4862], ["N", 0.6667, 0.1667, 0.4862], ["N", 0.8333, 0.5, 0.4862], ["N", 0.0, 0.8333, 0.4862], ["N", 1.0, 0.3333, 0.4862], ["Ga", 0.1667, 0.6667, 0.4434], ["Ga", 0.3333, 1.0, 0.4434], ["Ga", 0.1667, 0.1667, 0.4434], ["Ga", 0.3333, 0.5, 0.4434], ["Ga", 0.5, 0.8333, 0.4434], ["Ga", 0.5, 0.3333, 0.4434], ["Ga", 0.6667, 0.6667, 0.4434], ["Ga", 0.8333, 1.0, 0.4434], ["Ga", 0.6667, 0.1667, 0.4434], ["Ga", 0.8333, 0.5, 0.4434], ["Ga", 0.0, 0.8333, 0.4434], ["Ga", 1.0, 0.3333, 0.4434], ["N", 0.0, 0.5, 0.4293], ["N", 0.1667, 0.8333, 0.4293], ["N", 0.0, 0.0, 0.4293], ["N", 0.1667, 0.3333, 0.4293], ["N", 0.3333, 0.6667, 0.4293], ["N", 0.3333, 0.1667, 0.4293], ["N", 0.5, 0.5, 0.4293], ["N", 0.6667, 0.8333, 0.4293], ["N", 0.5, 0.0, 0.4293], ["N", 0.6667, 0.3333, 0.4293], ["N", 0.8333, 0.6667, 0.4293], ["N", 0.8333, 0.1667, 0.4293], ["Ga", 0.0, 0.5, 0.3865], ["Ga", 0.1667, 0.8333, 0.3865], ["Ga", 0.0, 0.0, 0.3865], ["Ga", 0.1667, 0.3333, 0.3865], ["Ga", 0.3333, 0.6667, 0.3865], ["Ga", 0.3333, 0.1667, 0.3865], ["Ga", 0.5, 0.5, 0.3865], ["Ga", 0.6667, 0.8333, 0.3865], ["Ga", 0.5, 0.0, 0.3865], ["Ga", 0.6667, 0.3333, 0.3865], ["Ga", 0.8333, 0.6667, 0.3865], ["Ga", 0.8333, 0.1667, 0.3865], ["N", 0.1667, 0.6667, 0.3725], ["N", 0.3333, 1.0, 0.3725], ["N", 0.1667, 0.1667, 0.3725], ["N", 0.3333, 0.5, 0.3725], ["N", 0.5, 0.8333, 0.3725], ["N", 0.5, 0.3333, 0.3725], ["N", 0.6667, 0.6667, 0.3725], ["N", 0.8333, 1.0, 0.3725], ["N", 0.6667, 0.1667, 0.3725], ["N", 0.8333, 0.5, 0.3725], ["N", 0.0, 0.8333, 0.3725], ["N", 1.0, 0.3333, 0.3725], ["H", 0.3333, 1.0, 0.3502], ["H", 0.1667, 0.1667, 0.3502], ["H", 0.3333, 0.5, 0.3502], ["H", 0.5, 0.8333, 0.3502], ["H", 0.6667, 0.6667, 0.3502], ["H", 0.6667, 0.1667, 0.3502], ["H", 0.8333, 0.5, 0.3502], ["H", 0.0, 0.8333, 0.3502], ["H", 1.0, 0.3333, 0.3502], ["Ga", 0.0001, 0.503, 0.0026], ["Ga", 0.1649, 0.8374, 0.0001], ["Ga", 0.0025, 0.0043, 0.002], ["Ga", 0.1684, 0.3362, 0.0003], ["Ga", 0.3298, 0.6671, 0.998], ["Ga", 0.3321, 0.171, 0.999], ["Ga", 0.5038, 0.5146, 0.9985], ["Ga", 0.6687, 0.8415, 0.0015], ["Ga", 0.5033, 0.0081, 0.9948], ["Ga", 0.6655, 0.3329, 0.9989], ["Ga", 0.8323, 0.6727, 0.0007], ["Ga", 0.8353, 0.1668, 0.0044], ["N", 0.1656, 0.6721, 0.0141], ["N", 0.3348, 0.005, 0.0121], ["N", 0.1682, 0.1712, 0.0146], ["N", 0.3345, 0.5027, 0.0138], ["N", 0.4968, 0.8375, 0.0118], ["N", 0.5012, 0.3412, 0.0113], ["N", 0.6684, 0.674, 0.0149], ["N", 0.8368, 0.0021, 0.0163], ["N", 0.6661, 0.1681, 0.0145], ["N", 0.8308, 0.5034, 0.0134], ["N", 0.9994, 0.8368, 0.015], ["N", 0.0039, 0.3371, 0.0157], ["Ga", 0.1673, 0.668, 0.0567], ["Ga", 0.3344, 0.0008, 0.0556], ["Ga", 0.1672, 0.1677, 0.057], ["Ga", 0.3338, 0.5006, 0.0563], ["Ga", 0.4987, 0.8344, 0.0554], ["Ga", 0.5002, 0.3349, 0.0556], ["Ga", 0.6667, 0.6674, 0.0571], ["Ga", 0.8338, 0.9996, 0.0581], ["Ga", 0.665, 0.166, 0.0567], ["Ga", 0.8324, 0.5002, 0.0566], ["Ga", 1.0, 0.8335, 0.0572], ["Ga", 0.0014, 0.3339, 0.0577], ["N", 0.0, 0.5, 0.0708], ["N", 0.1667, 0.8333, 0.0708], ["N", 0.0, 0.0, 0.0708], ["N", 0.1667, 0.3333, 0.0708], ["N", 0.3333, 0.6667, 0.0708], ["N", 0.3333, 0.1667, 0.0708], ["N", 0.5, 0.5, 0.0708], ["N", 0.6667, 0.8333, 0.0708], ["N", 0.5, 0.0, 0.0708], ["N", 0.6667, 0.3333, 0.0708], ["N", 0.8333, 0.6667, 0.0708], ["N", 0.8333, 0.1667, 0.0708], ["Ga", 0.0, 0.5, 0.1136], ["Ga", 0.1667, 0.8333, 0.1136], ["Ga", 0.0, 0.0, 0.1136], ["Ga", 0.1667, 0.3333, 0.1136], ["Ga", 0.3333, 0.6667, 0.1136], ["Ga", 0.3333, 0.1667, 0.1136], ["Ga", 0.5, 0.5, 0.1136], ["Ga", 0.6667, 0.8333, 0.1136], ["Ga", 0.5, 0.0, 0.1136], ["Ga", 0.6667, 0.3333, 0.1136], ["Ga", 0.8333, 0.6667, 0.1136], ["Ga", 0.8333, 0.1667, 0.1136], ["N", 0.1667, 0.6667, 0.1276], ["N", 0.3333, 1.0, 0.1276], ["N", 0.1667, 0.1667, 0.1276], ["N", 0.3333, 0.5, 0.1276], ["N", 0.5, 0.8333, 0.1276], ["N", 0.5, 0.3333, 0.1276], ["N", 0.6667, 0.6667, 0.1276], ["N", 0.8333, 1.0, 0.1276], ["N", 0.6667, 0.1667, 0.1276], ["N", 0.8333, 0.5, 0.1276], ["N", 0.0, 0.8333, 0.1276], ["N", 1.0, 0.3333, 0.1276], ["Ga", 0.1667, 0.6667, 0.1705], ["Ga", 0.3333, 1.0, 0.1705], ["Ga", 0.1667, 0.1667, 0.1705], ["Ga", 0.3333, 0.5, 0.1705], ["Ga", 0.5, 0.8333, 0.1705], ["Ga", 0.5, 0.3333, 0.1705], ["Ga", 0.6667, 0.6667, 0.1705], ["Ga", 0.8333, 1.0, 0.1705], ["Ga", 0.6667, 0.1667, 0.1705], ["Ga", 0.8333, 0.5, 0.1705], ["Ga", 0.0, 0.8333, 0.1705], ["Ga", 1.0, 0.3333, 0.1705], ["N", 0.0, 0.5, 0.1845], ["N", 0.1667, 0.8333, 0.1845], ["N", 0.0, 0.0, 0.1845], ["N", 0.1667, 0.3333, 0.1845], ["N", 0.3333, 0.6667, 0.1845], ["N", 0.3333, 0.1667, 0.1845], ["N", 0.5, 0.5, 0.1845], ["N", 0.6667, 0.8333, 0.1845], ["N", 0.5, 0.0, 0.1845], ["N", 0.6667, 0.3333, 0.1845], ["N", 0.8333, 0.6667, 0.1845], ["N", 0.8333, 0.1667, 0.1845], ["Ga", 0.0, 0.5, 0.2273], ["Ga", 0.1667, 0.8333, 0.2273], ["Ga", 0.0, 0.0, 0.2273], ["Ga", 0.1667, 0.3333, 0.2273], ["Ga", 0.3333, 0.6667, 0.2273], ["Ga", 0.3333, 0.1667, 0.2273], ["Ga", 0.5, 0.5, 0.2273], ["Ga", 0.6667, 0.8333, 0.2273], ["Ga", 0.5, 0.0, 0.2273], ["Ga", 0.6667, 0.3333, 0.2273], ["Ga", 0.8333, 0.6667, 0.2273], ["Ga", 0.8333, 0.1667, 0.2273], ["N", 0.1667, 0.6667, 0.2413], ["N", 0.3333, 1.0, 0.2413], ["N", 0.1667, 0.1667, 0.2413], ["N", 0.3333, 0.5, 0.2413], ["N", 0.5, 0.8333, 0.2413], ["N", 0.5, 0.3333, 0.2413], ["N", 0.6667, 0.6667, 0.2413], ["N", 0.8333, 1.0, 0.2413], ["N", 0.6667, 0.1667, 0.2413], ["N", 0.8333, 0.5, 0.2413], ["N", 0.0, 0.8333, 0.2413], ["N", 1.0, 0.3333, 0.2413], ["H", 0.3333, 1.0, 0.2636], ["H", 0.1667, 0.1667, 0.2636], ["H", 0.3333, 0.5, 0.2636], ["H", 0.5, 0.8333, 0.2636], ["H", 0.6667, 0.6667, 0.2636], ["H", 0.6667, 0.1667, 0.2636], ["H", 0.8333, 0.5, 0.2636], ["H", 0.0, 0.8333, 0.2636], ["H", 1.0, 0.3333, 0.2636], ["O", 0.7069, 0.888, 0.9622], ["O", 0.0148, 0.4799, 0.6509], ["Al", 0.819, 0.2606, 0.8313], ["O", 0.4432, 0.2562, 0.7948], ["O", 0.8701, 0.9605, 0.7078], ["Nb", 0.8691, 0.1338, 0.7324], ["Al", 0.6739, 0.6613, 0.8191], ["O", 0.9876, 0.1632, 0.9168], ["O", 0.2611, 0.7637, 0.7624], ["O", 0.328, 0.5331, 0.8729], ["Al", 0.8645, 0.0306, 0.9434], ["O", 0.3813, 0.7058, 0.6535], ["O", 0.2631, 0.7499, 0.9116], ["O", 0.9691, 0.6875, 0.909], ["Al", 0.9725, 0.317, 0.6691], ["Nb", 0.9814, 0.8249, 0.936], ["Al", 0.7172, 0.9657, 0.7955], ["Al", 0.6734, 0.159, 0.6726], ["O", 0.4971, 0.3637, 0.855], ["O", 0.401, 0.8625, 0.7065], ["O", 0.1262, 0.7757, 0.6563], ["O", 0.2816, 0.6274, 0.9604], ["O", 0.8444, 0.1413, 0.8071], ["O", 0.3101, 0.0956, 0.8541], ["O", 0.5249, 0.6985, 0.7048], ["O", 0.1577, 0.8229, 0.8664], ["Al", 0.8212, 0.9991, 0.6731], ["O", 0.8379, 0.6845, 0.8333], ["Nb", 0.635, 0.731, 0.9329], ["O", 0.7958, 0.2429, 0.7413], ["O", 0.1488, 0.8518, 0.7275], ["O", 0.2065, 0.1395, 0.7042], ["Nb", 0.4825, 0.289, 0.6733], ["O", 0.6447, 0.2086, 0.8444], ["Al", 0.5509, 0.3959, 0.771], ["O", 0.5084, 0.4523, 0.6566], ["O", 0.1167, 0.8357, 0.9609], ["O", 0.8486, 0.6184, 0.6539], ["O", 0.6838, 0.8571, 0.654], ["O", 0.7787, 0.2365, 0.9157], ["O", 0.576, 0.2408, 0.7024], ["Al", 0.75, 0.3502, 0.7195], ["O", 0.9289, 0.657, 0.7705], ["Nb", 0.1203, 0.8287, 0.7752], ["Al", 0.5858, 0.1675, 0.9286], ["Al", 0.398, 0.6643, 0.8452], ["O", 0.1018, 0.3994, 0.8033], ["O", 0.2483, 0.0436, 0.765], ["O", 0.3005, 0.1847, 0.9592], ["O", 0.3975, 0.8128, 0.8597], ["Nb", 0.2745, 0.1074, 0.8058], ["O", 0.0025, 0.9704, 0.8593], ["O", 0.8294, 0.7043, 0.9604], ["Nb", 0.1812, 0.1891, 0.9319], ["Nb", 0.5072, 0.1971, 0.8686], ["O", 0.0617, 0.9136, 0.805], ["O", 0.7678, 0.8491, 0.812], ["O", 0.4687, 0.6734, 0.7659], ["Al", 0.9254, 0.8709, 0.8296], ["O", 0.832, 0.8709, 0.92], ["O", 0.0782, 0.6862, 0.8103], ["O", 0.8316, 0.1619, 0.6502], ["O", 0.5094, 0.0368, 0.9557], ["Al", 0.8637, 0.5792, 0.8069], ["Nb", 0.1032, 0.6461, 0.8919], ["Al", 0.2444, 0.7938, 0.835], ["Al", 0.8014, 0.5884, 0.743], ["O", 0.1566, 0.1797, 0.808], ["O", 0.8268, 0.3205, 0.6872], ["O", 0.007, 0.0183, 0.9606], ["O", 0.6219, 0.2796, 0.6497], ["O", 0.9861, 0.0279, 0.6553], ["O", 0.6704, 0.5326, 0.7957], ["O", 0.5999, 0.5877, 0.9026], ["Al", 0.4025, 0.764, 0.7832], ["O", 0.7186, 0.6876, 0.7399], ["O", 0.9206, 0.2734, 0.8605], ["O", 0.2892, 0.9294, 0.8084], ["O", 0.4946, 0.0424, 0.8967], ["O", 0.3038, 0.3138, 0.9043], ["O", 0.1247, 0.6158, 0.7039], ["Al", 0.8314, 0.8658, 0.74], ["O", 0.6955, 0.4084, 0.7511], ["O", 0.8506, 0.166, 0.9642], ["O", 0.6946, 0.0315, 0.6952], ["O", 0.1647, 0.3357, 0.9582], ["Al", 0.1526, 0.0142, 0.7312], ["O", 0.3269, 0.1608, 0.6527], ["Al", 0.0798, 0.5256, 0.8179], ["O", 0.1351, 0.3132, 0.6545], ["Al", 0.0338, 0.2294, 0.7958], ["O", 0.9939, 0.2154, 0.6974], ["O", 0.7629, 0.9631, 0.7575], ["O", 0.9872, 0.4607, 0.9627], ["Al", 0.9377, 0.2731, 0.8967], ["O", 0.8807, 0.4336, 0.8169], ["Al", 0.1477, 0.9766, 0.8731], ["Nb", 0.508, 0.8251, 0.6814], ["O", 0.6857, 0.3132, 0.9592], ["O", 0.5337, 0.6246, 0.8417], ["O", 0.544, 0.9078, 0.7991], ["Al", 0.1451, 0.4815, 0.946], ["O", 0.8545, 0.5471, 0.7104], ["O", 0.2972, 0.6708, 0.8154], ["O", 0.5533, 0.282, 0.9049], ["O", 0.5327, 0.0079, 0.6542], ["Al", 0.1115, 0.1692, 0.678], ["Al", 0.4334, 0.8621, 0.8969], ["Al", 0.5261, 0.6134, 0.738], ["O", 0.1376, 0.0086, 0.9117], ["Al", 0.8371, 0.3096, 0.9504], ["O", 0.0161, 0.1941, 0.7576], ["Al", 0.2421, 0.7644, 0.7235], ["Nb", 0.4502, 0.4679, 0.8797], ["O", 0.1136, 0.5787, 0.8558], ["Nb", 0.9951, 0.6138, 0.6762], ["O", 0.5313, 0.5955, 0.9609], ["O", 0.4729, 0.4387, 0.7429], ["O", 0.0639, 0.4547, 0.9104], ["O", 0.5384, 0.8007, 0.913], ["O", 0.9966, 0.9119, 0.7518]]}, "definitions": "The barrier for holes is the channel's valence edge less the insulator's, and that for electrons is the insulator's conduction edge less the channel's. By our own rule, the glass's valence edge passes over one filled level for every 20 anions, which in oxides usually puts it 0.2 to 0.7 eV under the highest, and with nitrogen can put it further. Its conduction edge passes over up to as many empty levels that are spread over fewer than ten atoms.", "run_times": ["r²SCAN and HSE06 on the channel's crystal (4 atoms): 11 s on 16 vCPUs (Intel Xeon).", "melt, quench and vibrations of the glass with PET-MAD, 6 runs (112 atoms): 2,189 to 4,916 s each on 4 vCPUs (AMD EPYC).", "r²SCAN relaxation of the glass in the DFT code, 6 runs (112 atoms): 214 to 673 s each on 16 vCPUs (AMD EPYC, Intel Xeon).", "levels of the glass in the DFT code, once with HSE06 and twice with dielectric-dependent PBE0, 6 runs (112 atoms): 176 to 560 s each on 16 vCPUs (AMD EPYC, Intel Xeon).", "melt and quench of the insulator on the channel with PET-MAD, 10 runs (289 atoms): 715 to 1,862 s each on 16 vCPUs (AMD EPYC, Intel Xeon).", "r²SCAN relaxation of the stack in the DFT code, 10 runs (379 atoms): 318 to 769 s each on 16 vCPUs (AMD EPYC, Intel Xeon)."]}